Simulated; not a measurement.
{"formula": "KCuCdF6", "space_group": "Imma", "property": "Bader charges", "method": {"name": "r²SCAN, with Bader's analysis of the density", "program": "our DFT code", "known_error": "In our tests on over 100 crystals, our DFT code's and VASP's mean charges of an element differed by 0.01 e in the median, and by about 0.3 e at most, in perchlorates, where our DFT code's match a calculation with all the electrons."}, "notes": ["Sites are numbered by element in the order of the structure's list, and are given only where an element's atoms differ by 0.05 e or more.", "A Bader charge is not an oxidation state: in a salt it's usually smaller, and in an alloy it also counts how the atoms share the space.", "Our own script averages the atoms' charges, and gives any maximum of the density on a bond between two like atoms of a non-metal or metalloid to those atoms.", "The remaining notes are on the crystal's structure and ground state.", "r²SCAN can choose the wrong magnetic order, or give one to a crystal that really has none."], "caution": "The crystal's structure or ground state is in some doubt; see the notes after the results.", "values": {"mean_charges_e": {"K": 0.92, "Cu": 1.75, "Cd": 1.52, "F": -0.7}, "charges_of_unlike_sites_e": {"F1": -0.67, "F2": -0.76, "F3": -0.69}, "mean_basin_volumes_Å3": {"K": 20.6, "Cu": 6.9, "Cd": 14.2, "F": 14.4}}, "structure": {"cell": {"a": 7.309, "b": 7.171, "c": 9.865}, "sites": [["K", "4e", 0, 0.25, 0.6559], ["Cu", "4a", 0, 0, 0], ["Cd", "4c", 0.25, 0.25, 0.25], ["F", "4e", 0, 0.25, 0.0555], ["F", "4e", 0, 0.25, 0.3656], ["F", "16j", 0.1804, 0.0307, 0.8672]], "relaxed_in": "r²SCAN", "starting_structure": "a calculated one from the Alexandria database"}, "ground_state": {"method": "r²SCAN", "program": "our DFT code", "energy_above_hull_meV_per_atom": 14, "magnetic_order": "antiferromagnetic"}, "notes_on_the_results": {"notes": ["The remaining notes are on the crystal's structure and ground state.", "Without a U, the gap in r²SCAN of a compound with moments on an open d shell can be several times too narrow."]}, "run_times": {"this_property": ["Our DFT code, r²SCAN single point with Bader charges (18 atoms, 144 k-points, spin-polarised): 45 s on 16 vCPUs (Intel Xeon)."]}}